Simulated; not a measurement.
{"formula": "La3InO6", "space_group": "Cmc2_1", "property": "doping limits", "method": {"name": "r²SCAN supercells of the charged native defects, at one k-point, corrected for their size, and set against HSE06's band edges", "program": "VASP 6.6.1, with our DFT code for the band edges and the permittivity, and pydefect 0.10.1 for the correction", "known_error": "Where two crystals' limits differed by 0.75 eV or more, the one with the lower value had reached the higher measured carrier density in 26 of 26 p-type pairs, mostly against three oxides, and 36 of 47 n-type ones, and in wide gaps the limits can be too hopeful by 0.7 eV or more."}, "notes": ["The limits are from vacancies of La, In and O; interstitial La, In and O; the antisites O on La, O on In, La on O, In on O and In on La. Of the sites of O, only three were calculated. Net charges are in brackets, with any spin. With its electrons paired, each is taken at its usual charges, or, if it has none, at growing charges of both signs, up to one that is too great for it, and beyond 4 only as far as its ions' full charges lead. Unpaired electrons are tried where one of those states has a level for them. A listed state needn't be the defect's stable one anywhere in the gap, and at a high charge may include carriers that the host traps beside it. The supercell has 60 atoms, and its images lie 9.6 Å apart. There, at one mean-value k-point, away from Γ, VASP relaxed 118 defect structures with PBEsol, and then, with r²SCAN, each defect's best at each charge that it held. A relaxation stops, often at its first step in the second functional, once it is predicted to gain under 4 meV more in the first or 8 meV in the second, and that gain is counted. One that runs out of steps may have up to 50 meV left. The size correction (after Kumagai and Oba) uses a static permittivity of 17.3 to 18.4 by axis.", "A limit is the Fermi level at which the first of these native defects costs nothing, and says nothing of whether a dopant dissolves or is shallow.", "The remaining notes are on the crystal's structure and ground state.", "The gap in r²SCAN is typically 20 to 30% too narrow, by our tests."], "caution": "Some of these results are doubtful; see the notes after them.", "structure": {"cell": {"a": 9.466, "b": 11.902, "c": 5.842}, "sites": [["La", "4a", 0, 0.1034, 0], ["La", "8b", 0.1958, 0.3934, 0.0432], ["In", "4a", 0, 0.314, 0.5678], ["O", "4a", 0, 0.2823, 0.2256], ["O", "4a", 0, 0.4681, 0.734], ["O", "8b", 0.1594, 0.0135, 0.2732], ["O", "8b", 0.1595, 0.2365, 0.7569]], "relaxed_in": "r²SCAN", "starting_structure": "a calculated one from the Alexandria database"}, "values": {"host_band_gap_eV": 4.28, "p_type_limit_above_valence_band_eV": null, "n_type_limit_below_conduction_band_eV": 0.5, "growth_for_these_limits": "the best for each doping"}, "ground_state": {"method": "r²SCAN", "program": "our DFT code", "energy_above_hull_meV_per_atom": 29, "magnetic_order": "none"}, "notes_on_the_results": {"notes": ["Aligned by the mean electrostatic potential, HSE06's valence-band top lies 0.68 eV below r²SCAN's, and its conduction-band bottom 0.30 eV above r²SCAN's, whose gap is 3.30 eV with the supercell's settings. The chemical potentials are bounded by the crystal's competing phases, calculated in our DFT code with r²SCAN at 0 K, and by O₂ at 1000 K and 1 bar, with free energies from CODATA and the NIST-JANAF tables. Any lower form of its own formula is ignored. These energies put the crystal 29 meV per atom above its competing phases of other formulas, which is within the functional's error, so it is taken as level with them, which narrows the chemical potentials' range or fixes them.", "p-type limit: not settled, since the whole cell rearranged around one form of In on O (5+), which might pin first. The structures that did settle put it at 1.09 eV or more, counted from the valence-band top into the gap. With the Fermi level at that value, the O vacancy (2+) costs nothing. This is with chemical potentials, counted from the elements at 0 K, of −7.56 eV for La, −3.13 eV for In and −1.10 eV for O, in equilibrium with O₂ gas at 1000 K and 1 bar, solid La₂O₃ from the Materials Project and solid LaInO₃ from the Materials Project.", "In that growth, with the Fermi level at the valence-band top, the formation energies, in the order in which the donors would pin it, are −2.18 eV for the O vacancy (2+), −3.01 eV for La on O (5+), −1.68 eV for interstitial In (3+), −2.73 eV for In on O (5+), −1.22 eV for interstitial La (3+), −0.79 eV for In on O (4+, spin 1/2), −0.07 eV for La on O (4+, spin 1/2), 0.21 eV for In on O (3+), 1.89 eV for O on In (3+), 1.98 eV for La on O (3+), 1.59 eV for interstitial In (2+, spin 1/2), 2.21 eV for O on In (2+, spin 1/2), 1.27 eV for the O vacancy (+, spin 1/2), 3.12 eV for In on O (2+, spin 1/2), 4.61 eV for La on O (2+, spin 1/2), 3.47 eV for O on In (+, spin 1), 3.61 eV for interstitial In (+), 5.66 eV for O on La (+), 5.92 eV for In on O (+) and 6.84 eV for La on O (+). For a lower form of In on O (+) there is only a rough estimate from PBEsol, by which it would pin the Fermi level later. Around the O vacancy (2+), its 4 nearest La (at first 2.37 to 2.44 Å away) move about 0.2 Å outwards.", "n-type limit: 0.50 eV, counted from the conduction-band bottom into the gap. With the Fermi level there, the In vacancy (3−) costs nothing. This is with chemical potentials, counted from the elements at 0 K, of −4.42 eV for La, 0.00 eV for In and −3.19 eV for O, in equilibrium with elemental In, solid La₂O₃ from the Materials Project and solid LaInO₃ from the Materials Project.", "In that growth, with the Fermi level at the conduction-band bottom, the formation energies, in the order in which the acceptors would pin it, are −1.50 eV for the In vacancy (3−), −0.50 eV for interstitial O (2−), −1.16 eV for O on In (5−), −0.02 eV for In on La (3−, spin 1/2), 0.02 eV for In on La (2−), 0.24 eV for the La vacancy (3−), 0.64 eV for O on In (4−, spin 1/2), 0.98 eV for O on La (5−), 1.51 eV for O on In (3−), 2.98 eV for O on La (4−, spin 1/2), 1.05 eV for In on La (−, spin 1/2), 3.65 eV for In on O (3−), 3.99 eV for O on La (3−), 3.24 eV for the La vacancy (2−, spin 1/2), 1.87 eV for interstitial O (−, spin 1/2), 4.24 eV for O on In (2−, spin 1/2), 4.28 eV for In on O (2−, spin 1/2), 6.21 eV for O on La (2−, spin 1/2), 3.75 eV for In on O (−), 6.92 eV for O on In (−) and 8.55 eV for O on La (−). Where a defect costs more at a greater charge, by these energies it never takes that charge with the Fermi level in the gap. For a lower form of O on La (5−), La on O (−), La on O (3−) and a lower form of In on O (3−) there is only a rough estimate from PBEsol, by which each would pin the Fermi level later. Around the In vacancy (3−), its 4 nearest O (at first 2.03 to 2.09 Å away) move by 0.4 to 0.7 Å outwards.", "HSE06 often falls short in a gap this wide. DD-RSH-CAM, a hybrid whose exact exchange follows the crystal's screening in r²SCAN, puts the band edges 5.4 eV apart, by our DFT code and without spin–orbit coupling. In oxides that is often 0.5 eV or more too wide. With its edges in place of HSE06's, the same defects would give an n-type limit of 0.87 eV. In our tests on four oxides and nitrides, published n-type limits lay within about 0.2 eV of DD-RSH-CAM's, and three p-type ones between the two hybrids'.", "O on La (3+), O on La (2+) and the In vacancy (2−) are left out, since each doesn't hold that charge here, and takes electrons from the valence band or from distant atoms. Whether a defect holds a charge was tested only in PBEsol or r²SCAN, so a state that is left out might be held with the Fermi level between r²SCAN's band edge and HSE06's."]}, "run_times": {"this_property": ["Our DFT code, r²SCAN single point (20 atoms, 32 k-points): 20 s on 4 vCPUs (Intel Xeon Platinum 8488C).", "Our DFT code, HSE06 single point with band energies (20 atoms, 16 k-points, bands at 2 k-points): 47 s on 16 vCPUs (AMD EPYC 9R45).", "Our DFT code, r²SCAN single point with band energies (20 atoms, 54 k-points, bands at 4 k-points): 64 s on 4 vCPUs (AMD EPYC 7R43).", "Our DFT code, r²SCAN DFPT Γ-point phonons, permittivity and Born charges with their ground state (20 atoms, 32 k-points, further k-points of its own for the field's response): 1.7 min on 16 vCPUs (AMD EPYC).", "pydefect, finite-size charge corrections, 160 runs: 2 to 6 s each on 4 vCPUs, summing to 7.5 min.", "Our DFT code, r²SCAN DFPT permittivity and Born charges with their ground state (20 atoms, 32 k-points, further k-points of its own for the field's response): 21 s on 16 vCPUs (AMD EPYC).", "Our DFT code, RPA@r²SCAN dielectric matrix at one q-point with its ground state (20 atoms, 2 k-points, 1,373 empty bands, 150 eV screening cutoff): 35 s on 16 vCPUs (AMD EPYC).", "Our DFT code, DD-RSH-CAM single point (20 atoms, 16 k-points): 57 s on 16 vCPUs (Intel Xeon 6975P-C).", "Our DFT code, DD-RSH-CAM's screened stand-in single point with band energies (20 atoms, 16 k-points, bands at 2 k-points): 1.8 min on 16 vCPUs (Intel Xeon).", "Its runs, timed or not, include those on the perfect crystal, and any on an element, but not those behind its hull of competing phases."]}}